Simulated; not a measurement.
{"formula": "Ba2AsI", "space_group": "R-3m", "property": "electric field gradients and quadrupole couplings", "method": {"name": "r²SCAN+rVV10", "program": "dft", "known_error": "In our tests on 74 crystals, 83 quadrupole couplings of various elements lay typically 10% from the measured ones, and within 25% four times in five, though small ones can be far off."}, "notes": ["The gradients are for atoms at rest. Vzz is the tensor's principal value of largest size. A coupling is the size of eQVzz/h, for the isotope's tabulated quadrupole moment Q (Stone, IAEA, INDC(NDS)-0833, 2021).", "Spin–orbit coupling is left out, which can move the gradients at and beside I. In our tests it moved some heavy elements' by next to nothing, and Bi's in Bi₂Se₃ by over half.", "The remaining notes are on the crystal's structure and ground state.", "The gap in r²SCAN+rVV10 is typically 20 to 30% too narrow, by our tests."], "values": {"sites": {"Ba": {"Vzz_1e21_V_per_m2": 3.44, "asymmetry": 0.0, "isotope": "137Ba", "quadrupole_coupling_size_MHz": 19.6, "highest_NQR_line_MHz": 9.81}, "As": {"Vzz_1e21_V_per_m2": 3.04, "asymmetry": 0.0, "isotope": "75As", "quadrupole_coupling_size_MHz": 22.9, "highest_NQR_line_MHz": 11.4}, "I": {"Vzz_1e21_V_per_m2": -0.118, "asymmetry": 0.0, "Vzz_axis": "along c", "isotope": "127I", "quadrupole_coupling_size_MHz": 1.96, "highest_NQR_line_MHz": 0.588}}}, "structure": {"cell": {"a": 4.811, "c": 24.691}, "sites": [["Ba", "6c", 0, 0, 0.2648], ["As", "3a", 0, 0, 0], ["I", "3b", 0, 0, 0.5]], "relaxed_in": "r²SCAN+rVV10", "starting_structure": "a calculated one, made by putting other elements into a structure from the Materials Project or the Crystallography Open Database and relaxing it with the learned potential PET-OMat"}, "ground_state": {"method": "r²SCAN+rVV10", "program": "dft", "energy_above_hull_meV_per_atom": 0, "magnetic_order": "none"}, "notes_on_the_results": {"notes": ["By Löwdin's projections, I's p orbital along the axis of Vzz holds 1.76 electrons, and the two across it 1.79 each on average. These counts move charge from anions to cations, so they compare only between sites with like neighbours, and to about 0.03 electron. In our tests an imbalance of under 0.2 electron followed the gradient poorly."]}, "run_times": {"this_property": ["r²SCAN+rVV10 single point with electric field gradients (4 atoms, 256 k-points): 12 s on 4 vCPUs (Intel Xeon).", "r²SCAN+rVV10 single point (4 atoms, 256 k-points): 12 s on 4 vCPUs (Intel Xeon).", "Together these used 96 vCPU-seconds."]}}